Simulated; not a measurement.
{"formula": "LaNiRhGaSb", "space_group": "P4/nmm", "property": "relaxed structure and formation energy", "method": {"name": "r²SCAN", "program": "dft", "known_error": "On compounds other than oxides and halides in our tests, it missed measured formation enthalpies by 0.06 eV per atom and volumes by 1.6% on average. Its competing phases and elements may have used any of our builds. Put on one zero, their energies agreed within 0.13 meV per atom in nine of ten, but about one magnetic run in fifty ended in another state."}, "notes": ["A learned potential took the relaxation's first steps, and DFT finished it. No distortion of lower symmetry was looked for, except any that an order of spins or orbitals brings, so the crystal may be unstable against one.", "The values with spin–orbit coupling rest on a further run, with no atom moved. All the others leave it out.", "The hull is built from a list of measured and predicted phases of these elements, in the same method. Most of those were relaxed by a learned potential and then loosely by DFT, which in a few left the potential's cell as it was.", "In our tests the cohesive energies of 22 transition metals missed by 0.4 eV per atom on average, and a compound carries its elements' errors in proportion.", "The states at the Fermi level are averaged over about 0.1 eV.", "Our list of phases has no other structure of this formula, so none was compared."], "structure": {"origin_choice": 2, "cell": {"a": 4.469, "c": 9.86}, "sites": [["La", "2c", 0.25, 0.25, 0.2377], ["Ni", "2a", 0.75, 0.25, 0], ["Rh", "2c", 0.25, 0.25, 0.6043], ["Ga", "2b", 0.75, 0.25, 0.5], ["Sb", "2c", 0.25, 0.25, 0.8699]], "relaxed_in": "r²SCAN", "before_relaxation": {"source": "a calculated one from the Open Quantum Materials Database", "space_group": "P4/nmm", "origin_choice": 2, "cell": {"a": 4.452, "c": 10.064}, "sites": [["La", "2c", 0.25, 0.25, 0.2432], ["Ni", "2a", 0.75, 0.25, 0], ["Rh", "2c", 0.25, 0.25, 0.6124], ["Ga", "2b", 0.75, 0.25, 0.5], ["Sb", "2c", 0.25, 0.25, 0.8723]]}}, "values": {"formation_energy_eV_per_atom": -0.824, "energy_above_hull_meV_per_atom": 86, "cohesive_energy_eV_per_atom": 4.71, "band_gap_eV": 0.0, "states_at_fermi_level_per_eV_per_atom": 0.54, "unenhanced_sommerfeld_coefficient_mJ_per_K2_per_mol_of_atoms": 1.26, "density_g_per_cm3": 8.3, "volume_Å3_per_atom": 19.69, "magnetic_order": "none", "formation_energy_with_spin_orbit_eV_per_atom": -0.822, "band_gap_with_spin_orbit_eV": 0.0, "states_at_fermi_level_with_spin_orbit_per_eV_per_atom": 0.53, "dimensions_of_bonding": 3, "is_polar": false, "nearest_neighbours_Å": {"Rh–Ga": 2.46, "Ni–Sb": 2.58, "La–Ni": 3.24}, "neighbours": {"La": "4 Ni at 3.24 Å, 5 Sb (4 at 3.33 and 1 at 3.63 Å), 4 Ga at 3.42 Å and 5 Rh (4 at 3.52 and 1 at 3.61 Å)", "Ni": "4 Sb at 2.58 Å, 4 Ni at 3.16 Å and 4 La at 3.24 Å", "Rh": "4 Ga at 2.46 Å, 1 Sb at 2.62 Å and 5 La (4 at 3.52 and 1 at 3.61 Å)", "Ga": "4 Rh at 2.46 Å, 4 Ga at 3.16 Å and 4 La at 3.42 Å", "Sb": "4 Ni at 2.58 Å, 1 Rh at 2.62 Å and 4 La at 3.33 Å [1 more La at 3.63 Å]"}, "shortest_distances_of_other_pairs_Å": {"Rh–Rh": 3.77}, "lowest_mixture_of_other_formulas": [{"formula": "LaSb", "space_group": "Fm-3m", "share_of_atoms": 0.4, "formation_energy_eV_per_atom": -1.534, "structure_is_from": "the Materials Project"}, {"formula": "NiRh6Ga5", "space_group": "Immm", "share_of_atoms": 0.4, "formation_energy_eV_per_atom": -0.647, "structure_is_from": "Alexandria"}, {"formula": "Ni3Ga", "space_group": "Pm-3m", "share_of_atoms": 0.133, "formation_energy_eV_per_atom": -0.278, "structure_is_from": "the Materials Project"}, {"formula": "Ni", "share_of_atoms": 0.067}], "energy_above_that_mixture_meV_per_atom": 86}, "notes_on_the_results": {"notes": ["The formation energy is relative to double hcp La, ferromagnetic fcc Ni, fcc Rh, α-Ga and rhombohedral Sb.", "No lower state came from starting with parallel or opposed spins."]}, "run_times": {"relaxation_and_ground_state": ["The learned potential PET-OMat, first guess at the structure, which DFT may not use (10 atoms): 11 s on 4 vCPUs (Intel Xeon).", "r²SCAN single point, 9 runs (10 atoms): from 12 s (192 k-points, light settings) to 29 s (192 k-points, spin-polarised, light settings) on 4 vCPUs (AMD EPYC), summing to 2.9 min.", "r²SCAN single point, 3 runs (20 atoms, spin-polarised, light settings): from 15 s (98 k-points) to 25 s (96 k-points) on 16 vCPUs (AMD EPYC), summing to 56 s.", "r²SCAN relaxation (10 atoms, 196 k-points, 7 steps): 34 s on 4 vCPUs (AMD EPYC).", "r²SCAN single point with band energies (10 atoms, 256 k-points, bands at 115 k-points): 12 s on 16 vCPUs (AMD EPYC).", "r²SCAN single point with density of states (10 atoms, 147 k-points, 1,176-point k-mesh for the density of states): 11 s on 16 vCPUs (AMD EPYC).", "r²SCAN+SOC single point with density of states (10 atoms, 147 k-points, 1,176-point k-mesh for the density of states): 32 s on 16 vCPUs (AMD EPYC).", "Together these used 44 vCPU-minutes."]}}